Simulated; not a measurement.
{"formula": "Cd4Al6O12S", "space_group": "I-43m", "property": "orbital make-up of the electronic states", "method": {"name": "r²SCAN, with Löwdin's projections of the states", "program": "our DFT code", "known_error": "In our tests on 61 crystals, our DFT code and VASP agreed within 0.05 eV on a centre and 1 point on a share nine times in ten, but another choice of orbitals often changes a share by 10 to 60% of itself, and typically moves a centre by 0.1 eV, or by 0.3 for an early metal's d and 0.7 for a metal's p."}, "notes": ["Our DFT code projects the states on free atoms' orbitals, made orthogonal by Löwdin's method, and our own script averages over energy, so counts and shares are approximate.", "A shell's centre is the mean energy of the middle 80% of its filled states, over all its element's atoms, and its marks are the means around their 10% and 90% points. Its count includes its share of the bonds, so a formally empty shell has one too.", "What a shell has below the lowest energy that is counted, as in the 2s bands of N, O and F, is left out, so its count can be short.", "In our tests against measurement (in arXiv:1505.05245 and arXiv:2007.11150), r²SCAN put the d states of Zn and Cd 1.6 to 3.2 eV too high.", "Energies are from the valence-band top, and states are counted down to −12 eV, or −17 for Cd 4d. A shell may have gaps between its marks, so its centre is a mean and needn't be a level. Weight in a distant band can pull a mark far out, and the centre too.", "The shares of the highest filled and the lowest empty state are means over any states that are degenerate with them. Those within 0.3 eV can differ, since a flatter band nearby can outweigh that state.", "The remaining notes are on the crystal's structure and ground state.", "The gap in r²SCAN is typically 20 to 30% too narrow, by our tests."], "caution": "Some of these results are doubtful; see the notes after them.", "values": {"filled_shells": {"Cd 4d": {"electrons_per_atom": 9.9, "centre_eV": -5.96, "lower_mark_eV": -6.2, "upper_mark_eV": -4.4}, "Al 3p": {"electrons_per_atom": 0.7, "centre_eV": -2.7, "lower_mark_eV": -4.7, "upper_mark_eV": -1.0}, "O 2p": {"electrons_per_atom": 5.3, "centre_eV": -1.8, "lower_mark_eV": -4.4, "upper_mark_eV": -0.2}, "S 3p": {"electrons_per_atom": 5.2, "centre_eV": -0.89, "lower_mark_eV": -3.9, "upper_mark_eV": 0.0}}, "shares_within_0.3_eV_of_the_valence_band_top_percent": {"O 2p": 73, "S 3p": 19, "Cd 4d": 5, "Al 3p": 1, "the rest": 3}, "shares_within_0.3_eV_of_the_conduction_band_bottom_percent": {"O 2p": 7, "Al 3p": 2, "S 3p": 1, "the rest": 91}, "shares_of_the_highest_filled_state_percent": {"O 2p": 72, "S 3p": 19, "Cd 4d": 6, "Al 3p": 1, "the rest": 3}, "shares_of_the_lowest_empty_state_percent": {"O 2p": 4, "the rest": 96}}, "structure": {"cell": {"a": 8.843}, "sites": [["Cd", "8c", 0.1659, 0.1659, 0.1659], ["Al", "12d", 0.25, 0.5, 0], ["O", "24g", 0.1404, 0.1404, 0.4126], ["S", "2a", 0, 0, 0]], "relaxed_in": "r²SCAN", "starting_structure": "a calculated one from the Materials Project"}, "ground_state": {"method": "r²SCAN", "program": "our DFT code", "energy_above_hull_meV_per_atom": 0, "magnetic_order": "none"}, "notes_on_the_results": {"notes": ["The rest of the states lies in shells that aren't named, such as most elements' outer s, or in no orbital, as between the atoms. At the conduction-band bottom it is so large that the named shells are a poor description. Most metals' empty p shells aren't projected on, so their neighbours' counts and shares take in part of that weight."]}, "run_times": {"this_property": ["Our DFT code, r²SCAN single point with density of states (23 atoms, 4×4×4 k-mesh, 9×9×9 k-mesh for the density of states): 21 s on 16 vCPUs (AMD EPYC)."]}}